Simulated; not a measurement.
{"formula": "Cs2NaVBr6", "space_group": "Fm-3m", "property": "band gap", "method": {"name": "HSE06, without phonons or spin–orbit coupling", "program": "dft", "known_error": "In our tests on 44 magnetic insulators of 3d metals, HSE06 missed the measured gap, mostly an edge of absorption, by 0.7 eV on average, and was usually too wide."}, "notes": ["The least direct gap is taken within one spin.", "Excitations within a partly filled d shell can absorb light far below this gap.", "The remaining notes are on the crystal's structure and ground state.", "r²SCAN+U+rVV10 can choose the wrong magnetic order, or give one to a crystal that really has none."], "caution": "The crystal's structure or ground state is in some doubt; see the notes after the results.", "structure": {"cell": {"a": 10.828}, "sites": [["Cs", "8c", 0.25, 0.25, 0.25], ["Na", "4a", 0, 0, 0], ["V", "4b", 0.5, 0.5, 0.5], ["Br", "24e", 0.2644, 0, 0]], "relaxed_in": "r²SCAN+U+rVV10 (U = 1 eV on V)", "starting_structure": "a calculated one from the Open Quantum Materials Database"}, "values": {"band_gap_eV": 2.63, "gap_type": "between opposite spins", "valence_top_at": "Γ", "conduction_bottom_at": "Γ", "least_direct_gap_eV": 2.66, "least_direct_gap_at": "Γ", "sizes_of_the_largest_moments_within_atomic_spheres_μB": {"V": 1.84}}, "ground_state": {"method": "r²SCAN+U+rVV10", "program": "dft", "energy_above_hull_meV_per_atom": 2, "band_gap_eV": 1.39, "magnetic_order": "ferromagnetic", "kind_of_order_is_decided_in_this_method": false}, "notes_on_the_results": {"notes": ["The valence top is in the minority spin, and the conduction bottom in the other.", "The remaining notes are on the crystal's structure and ground state.", "The magnetic order is undecided, since the lowest states are too close to rank with confidence. The spins lie 7.7 Å or more apart and hardly couple, so they would be paramagnetic at all but the lowest temperatures.", "The gap depends on the order: in r²SCAN+U+rVV10 and on the same k-points, another state, with opposed spins and no net moment, has a gap that is 0.13 eV wider."]}, "run_times": {"this_property": ["HSE06 single point with band energies (10 atoms, 3×3×3 k-mesh, bands at 3 k-points, spin-polarised): 23 s on 16 vCPUs (Intel Xeon)."]}}